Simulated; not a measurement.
{"formula": "CaMgP2O7", "space_group": "P-1", "property": "point defect", "of": {"defect": "O vacancy", "site": ["O", "2i", 0.3743, 0.1023, 0.6575]}, "method": {"name": "r²SCAN supercell at one k-point, searched from several starting structures in PBEsol, corrected for its size, and set against HSE06's band edges", "program": "VASP 6.6.1, with our DFT code for the band edges and the permittivity, and pydefect 0.10.1 for the correction", "known_error": "Seven anion vacancies' levels were 0.6 eV from measured ones on average; formation energies were 0.5 eV off for Schottky and Frenkel pairs, nearly all in halides, and a like calculation of neutral oxygen vacancies was 0.8 eV off."}, "notes": ["The remaining notes are on the crystal's structure and ground state.", "The gap in r²SCAN is typically 20 to 30% too narrow, by our tests."], "caution": "Some of these results are doubtful; see the notes after them.", "structure": {"cell": {"a": 6.437, "b": 6.531, "c": 6.622, "alpha": 66.14, "beta": 87.03, "gamma": 82.52}, "sites": [["Ca", "2i", 0.14, 0.2313, 0.3203], ["Mg", "2i", 0.3512, 0.4017, 0.7251], ["P", "2i", 0.142, 0.7307, 0.2493], ["P", "2i", 0.3709, 0.8615, 0.8276], ["O", "2i", 0.029, 0.3949, 0.7828], ["O", "2i", 0.066, 0.8838, 0.3631], ["O", "2i", 0.2195, 0.8947, 0.0169], ["O", "2i", 0.2716, 0.7066, 0.7534], ["O", "2i", 0.3283, 0.5542, 0.3646], ["O", "2i", 0.3743, 0.1023, 0.6575], ["O", "2i", 0.4158, 0.244, 0.063]], "relaxed_in": "r²SCAN", "starting_structure": "a guess, made by putting other elements into another crystal's structure, and relaxing or resizing it with learned potentials"}, "values": {"host_band_gap_eV": 7.22, "stable_charges": [2, 0], "further_charges_may_be_stable": true, "transition_levels": [{"charges": "+2/0", "above_valence_band_eV": 2.78, "below_conduction_band_eV": 4.43}], "formation_energy_with_fermi_level_at_valence_band_top_eV": {"+2": -4.08, "+1": -1.09, "0": 1.49}, "formation_energy_with_fermi_level_in_mid_gap_eV": 1.49, "growth_for_these_energies": {"favours_the_defect": "most", "chemical_potentials_from_elements_at_0_K_eV": {"O": -3.45}, "in_equilibrium_with": ["elemental P", "solid Mg₂P₂O₇ from the Materials Project", "solid Mg₃(PO₄)₂ from the Materials Project"]}, "opposite_growth": {"chemical_potentials_from_elements_at_0_K_eV": {"O": -1.1}, "in_equilibrium_with": ["O₂ gas at 1000 K and 1 bar"], "adds_to_formation_energy_eV": 2.35}, "capture_of_a_carrier": {"charge_before": 2, "captures": "electron", "zero_phonon_line_eV": 4.23, "relaxation_energy_eV": 3.88, "mean_phonon_energy_meV": 12, "huang_rhys_factor": 324.7, "classical_barrier_to_nonradiative_capture_eV": 0.01, "emission_peak_if_radiative_eV": null, "emission_width_at_300_K_eV": null}}, "ground_state": {"method": "r²SCAN", "program": "our DFT code", "energy_above_hull_meV_per_atom": 0, "magnetic_order": "none"}, "notes_on_the_results": {"notes": ["Charges from +2 to 0 were calculated, in a supercell of 88 atoms whose images lie 9.5 Å apart. There, at one mean-value k-point, away from Γ, VASP relaxed eight defect structures with PBEsol, and then, with r²SCAN, the best at each charge that the defect held. A relaxation stops, often at its first step in the second functional, once it is predicted to gain under 4 meV more in the first or 8 meV in the second, and that gain is counted. One that runs out of steps may have up to 50 meV left. The size correction (after Kumagai and Oba) uses a static permittivity of 6.8 to 10.7 by axis. Of three sites it is on the one that is lowest at a charge of +2, by 0.29 and 0.91 eV in PBEsol. Its other charges were started only there, and on another site its levels may differ. Of the seven sites that O has, only three were calculated.", "Aligned by the mean electrostatic potential, HSE06's valence-band top lies 0.85 eV below r²SCAN's, and its conduction-band bottom 0.29 eV above r²SCAN's, whose gap is 6.08 eV with the supercell's settings. Unless it is said below, a deep level stays put while those edges move, so its depth changes by that edge's shift.", "The level (+2/0) takes more than one electron at once (negative U), and there the charge +1 lies 0.20 eV higher.", "At a charge of +2, one P atom nearby moves 1.2 Å away from the site, and then has 4 O at 1.47 to 1.67 Å. At a charge of 0, its nearest P (at first 1.52 Å away) moves about 0.1 Å inwards.", "At a charge of +2 the defect can capture an electron from the conduction-band bottom, which frees 4.23 eV. The atoms then move, by 11.1 amu^½ Å in mass-weighted distance, and give 3.88 eV to phonons, so the emission peaks at 0.35 eV. Of that relaxation, 0.32 eV is the correction for the cell's size, mostly for the ions' polarisation beyond it. The motion and its forces are only those within the cell. By the forces that set off that motion, the phonons' mean energy is 12 meV, and so the Huang–Rhys factor is 325. That makes the band 0.51 eV wide at half its height in the cold, and 1.06 eV at 300 K. The two states' parabolas cross 0.01 eV up, which is the classical barrier to capture without light. Any error in HSE06's gap passes into these energies. This capture is at the level (+2/+1), 2.99 eV above the valence-band top and 4.23 eV below the conduction-band bottom. That isn't among the levels above, since the state at a charge of +1 misses being stable by 0.20 eV where it comes nearest. In that state, with one unpaired electron and 84% of the atoms' spin on one P and two O, its nearest P (at first 1.52 Å away) moves about 0.15 Å outwards. Stiff modes rule the phonons' mean energy, so the Huang–Rhys factor is a lower bound. By these energies so much of what the capture frees goes to phonons that it would hardly give light, so its peak and width are only for information. The electron is taken from its band's edge, though by this method it first traps itself in this crystal, by 1.15 eV, which would lower the zero-phonon line by as much. In our tests in GaN, this method's emission peaks were 0.15 to 0.9 eV too low.", "No run was made at a negative charge, since the search stops where PBEsol shows no level of the defect's own for more electrons, so such a state isn't ruled out.", "O₂ is taken as no richer than at 1000 K and 1 bar, and all else is at 0 K. With the Fermi level less than 2.04 eV above the valence-band top its energy is below zero, so it would form until it had pushed the Fermi level back.", "Only the nearest neighbours are listed, so longer bonds may be left out. HSE06 often makes so wide a gap too narrow, by a few tenths of an eV or, in the widest, by over 2 eV, so levels may lie further from one edge or both than is given, and one just inside the true gap may be missed. The edges' error also passes into the formation energies of charged states, and of those with a shallow or localised carrier."]}, "run_times": {"this_property": ["Our DFT code, r²SCAN single point (22 atoms, 48 k-points): 14 s on 4 vCPUs (AMD EPYC).", "Our DFT code, HSE06 single point with band energies (22 atoms, 3×3×3 k-mesh, bands at 1 k-point): 82 s on 16 vCPUs (AMD EPYC).", "Our DFT code, r²SCAN single point with band energies (22 atoms, 80 k-points, bands at 4 k-points): 12 s on 16 vCPUs (AMD EPYC).", "Our DFT code, r²SCAN DFPT Γ-point phonons, permittivity and Born charges with their ground state (22 atoms, 48 k-points, further k-points of its own for the field's response): 58 s on 16 vCPUs (AMD EPYC).", "pydefect, finite-size charge corrections, 10 runs: 2 to 4 s each on 4 vCPUs, summing to 27 s.", "Its runs, timed or not, include those on the perfect crystal, and any on an element, but not those behind its hull of competing phases."]}}